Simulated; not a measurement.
{"material": "amorphous Sn₀.₆Si₀.₄O₂ on 4H-SiC", "family": "amorphous insulators on GaN and silicon carbide", "design": {"channel": "4H-SiC", "host": "Sn", "guest": "Si", "share": 0.4, "nitrogen": 0}, "what": "one periodic stack of amorphous Sn₀.₆Si₀.₄O₂ and 4H-SiC(0001), with two interfaces", "formula": "Sn21C120H24O82Si134", "method": "Quenched from the melt with the learned potential PET-MAD, and partly relaxed in r²SCAN with the channel's inner planes held. The barriers use this stack's line-up, HSE06 edges for the channel, and dielectric-dependent PBE0 edges for the vibrating glass. The channel is two mirrored halves, whose backs are capped with hydrogen and face each other across a gap.", "check_against_measurements": {"summary": "Barriers for holes were compared with 18 photoemission values from three groups, mostly of simple oxides on GaN. A change of insulator within one group's values was 0.63 eV off, against 1.03 eV for predicting no change, but among the metal oxides alone it was hardly better than predicting no change. Barriers for electrons failed the same check (1.6 eV off, no better than no change), and oxynitrides, the interface's own dipole and the other properties are unchecked.", "properties": {"barrier for holes": {"bar": "missed, with an error in a change of 0.63 eV, where 0.5 was allowed and predicting no change gives 1.03", "least_change_taken_as_resolved": "0.65 eV"}}, "failed": {"barrier for electrons": "an error in a change of 1.63 eV, against a bar of 0.50 and 1.60 for predicting no change"}}, "known_limit": "Against 12 measured cases on GaN and SiC, ten of this method's conduction edges were within about 0.8 eV, as often high as low. MgO's was about 3 eV too low, and that of an oxide of Al and Ti 1.5 eV too high. So a change in the barrier for electrons between insulators was no better than predicting none.", "caveats": ["By our own rule, a cell is partly crystallised if its cations' strongest Bragg peak is over half a perfect crystal's. Glassy ones have 0.15 to 0.4 of it, and some lie between.", "The hybrid's gaps of these glasses can miss those of real films by about 2 eV either way. Silica's is 9.9 eV against a measured 8.9 (Afanas'ev and Stesmans, 2000), and MgO's barriers on GaN are 2.3 eV for holes and 0.1 for electrons, against a measured 1.2 and 2.8 (Supardan and colleagues, 2019)."], "quench_ps": 13.8, "partly_crystallised": false, "strongest_bragg_peak_of_the_cations": 0.172, "barriers_ev": {"electrons": null, "holes": null}, "r2scan_gap_at_one_k_point_ev": 0.023, "largest_force_left_ev_angstrom": 0.12, "structure_from_learned_potential": {"lattice_angstrom": [[9.228, 5.328, 0.0], [-9.228, 5.328, 0.0], [0.0, 0.0, 46.637]], "sites_fractional": [["Si", 0.9991, 0.5023, 0.5888], ["Si", 0.1667, 0.8353, 0.589], ["Si", 0.9975, 0.0084, 0.5874], ["Si", 0.1613, 0.333, 0.586], ["Si", 0.3307, 0.6666, 0.588], ["Si", 0.3277, 0.1665, 0.5871], ["Si", 0.494, 0.4975, 0.5876], ["Si", 0.6701, 0.8348, 0.5886], ["Si", 0.4993, 1.0, 0.5896], ["Si", 0.6612, 0.3373, 0.5908], ["Si", 0.8333, 0.6713, 0.5883], ["Si", 0.8267, 0.17, 0.586], ["C", 0.1643, 0.6678, 0.5742], ["C", 0.3334, 0.0005, 0.5749], ["C", 0.1641, 0.1692, 0.5726], ["C", 0.3293, 0.5002, 0.5738], ["C", 0.5012, 0.8345, 0.5753], ["C", 0.4974, 0.3335, 0.5741], ["C", 0.664, 0.6661, 0.5746], ["C", 0.8292, 0.0027, 0.5733], ["C", 0.6598, 0.1696, 0.5749], ["C", 0.8314, 0.502, 0.5758], ["C", 0.0003, 0.8386, 0.5751], ["C", 0.9968, 0.3358, 0.5736], ["Si", 0.1659, 0.6667, 0.5341], ["Si", 0.3336, 0.9999, 0.5343], ["Si", 0.1662, 0.167, 0.5332], ["Si", 0.3327, 0.5, 0.5336], ["Si", 0.5006, 0.8339, 0.5344], ["Si", 0.5001, 0.3333, 0.5341], ["Si", 0.6661, 0.6665, 0.5341], ["Si", 0.8323, 0.0001, 0.5335], ["Si", 0.6644, 0.1671, 0.5343], ["Si", 0.8327, 0.5002, 0.5346], ["Si", 0.0004, 0.8343, 0.5343], ["Si", 0.9997, 0.3341, 0.5335], ["C", 0.1667, 0.5, 0.5202], ["C", 0.3333, 0.8333, 0.5202], ["C", 0.1667, 1.0, 0.5202], ["C", 0.3333, 0.3333, 0.5202], ["C", 0.5, 0.6667, 0.5202], ["C", 0.5, 0.1667, 0.5202], ["C", 0.6667, 0.5, 0.5202], ["C", 0.8333, 0.8333, 0.5202], ["C", 0.6667, 1.0, 0.5202], ["C", 0.8333, 0.3333, 0.5202], ["C", 0.0, 0.6667, 0.5202], ["C", 0.0, 0.1667, 0.5202], ["Si", 0.1667, 0.5, 0.4796], ["Si", 0.3333, 0.8333, 0.4796], ["Si", 0.1667, 1.0, 0.4796], ["Si", 0.3333, 0.3333, 0.4796], ["Si", 0.5, 0.6667, 0.4796], ["Si", 0.5, 0.1667, 0.4796], ["Si", 0.6667, 0.5, 0.4796], ["Si", 0.8333, 0.8333, 0.4796], ["Si", 0.6667, 1.0, 0.4796], ["Si", 0.8333, 0.3333, 0.4796], ["Si", 0.0, 0.6667, 0.4796], ["Si", 0.0, 0.1667, 0.4796], ["C", 0.1667, 0.6667, 0.4661], ["C", 0.3333, 0.0, 0.4661], ["C", 0.1667, 0.1667, 0.4661], ["C", 0.3333, 0.5, 0.4661], ["C", 0.5, 0.8333, 0.4661], ["C", 0.5, 0.3333, 0.4661], ["C", 0.6667, 0.6667, 0.4661], ["C", 0.8333, 0.0, 0.4661], ["C", 0.6667, 0.1667, 0.4661], ["C", 0.8333, 0.5, 0.4661], ["C", 0.0, 0.8333, 0.4661], ["C", 0.0, 0.3333, 0.4661], ["Si", 0.1667, 0.6667, 0.4256], ["Si", 0.3333, 0.0, 0.4256], ["Si", 0.1667, 0.1667, 0.4256], ["Si", 0.3333, 0.5, 0.4256], ["Si", 0.5, 0.8333, 0.4256], ["Si", 0.5, 0.3333, 0.4256], ["Si", 0.6667, 0.6667, 0.4256], ["Si", 0.8333, 0.0, 0.4256], ["Si", 0.6667, 0.1667, 0.4256], ["Si", 0.8333, 0.5, 0.4256], ["Si", 0.0, 0.8333, 0.4256], ["Si", 0.0, 0.3333, 0.4256], ["C", 1.0, 0.5, 0.4123], ["C", 0.1667, 0.8333, 0.4123], ["C", 0.0, 0.0, 0.4123], ["C", 0.1667, 0.3333, 0.4123], ["C", 0.3333, 0.6667, 0.4123], ["C", 0.3333, 0.1667, 0.4123], ["C", 0.5, 0.5, 0.4123], ["C", 0.6667, 0.8333, 0.4123], ["C", 0.5, 1.0, 0.4123], ["C", 0.6667, 0.3333, 0.4123], ["C", 0.8333, 0.6667, 0.4123], ["C", 0.8333, 0.1667, 0.4123], ["Si", 1.0, 0.5, 0.3717], ["Si", 0.1667, 0.8333, 0.3717], ["Si", 0.0, 0.0, 0.3717], ["Si", 0.1667, 0.3333, 0.3717], ["Si", 0.3333, 0.6667, 0.3717], ["Si", 0.3333, 0.1667, 0.3717], ["Si", 0.5, 0.5, 0.3717], ["Si", 0.6667, 0.8333, 0.3717], ["Si", 0.5, 1.0, 0.3717], ["Si", 0.6667, 0.3333, 0.3717], ["Si", 0.8333, 0.6667, 0.3717], ["Si", 0.8333, 0.1667, 0.3717], ["C", 0.1667, 0.6667, 0.3581], ["C", 0.3333, 0.0, 0.3581], ["C", 0.1667, 0.1667, 0.3581], ["C", 0.3333, 0.5, 0.3581], ["C", 0.5, 0.8333, 0.3581], ["C", 0.5, 0.3333, 0.3581], ["C", 0.6667, 0.6667, 0.3581], ["C", 0.8333, 0.0, 0.3581], ["C", 0.6667, 0.1667, 0.3581], ["C", 0.8333, 0.5, 0.3581], ["C", 0.0, 0.8333, 0.3581], ["C", 0.0, 0.3333, 0.3581], ["H", 0.1667, 0.6667, 0.3352], ["H", 0.3333, 0.0, 0.3352], ["H", 0.1667, 0.1667, 0.3352], ["H", 0.3333, 0.5, 0.3352], ["H", 0.5, 0.8333, 0.3352], ["H", 0.5, 0.3333, 0.3352], ["H", 0.6667, 0.6667, 0.3352], ["H", 0.8333, 0.0, 0.3352], ["H", 0.6667, 0.1667, 0.3352], ["H", 0.8333, 0.5, 0.3352], ["H", 0.0, 0.8333, 0.3352], ["H", 0.0, 0.3333, 0.3352], ["Si", 0.0002, 0.5033, 0.0008], ["Si", 0.1692, 0.8422, 0.9979], ["Si", 0.0047, 0.0063, 0.9977], ["Si", 0.1683, 0.3374, 0.9989], ["Si", 0.3384, 0.6691, 0.9997], ["Si", 0.3335, 0.172, 0.0003], ["Si", 0.5018, 0.5045, 0.9992], ["Si", 0.6674, 0.8357, 0.9994], ["Si", 0.4976, 0.0022, 0.0002], ["Si", 0.6674, 0.3364, 0.0019], ["Si", 0.8349, 0.6667, 0.9994], ["Si", 0.8309, 0.1718, 0.9982], ["C", 0.1703, 0.6718, 0.012], ["C", 0.3335, 0.0043, 0.0142], ["C", 0.1665, 0.1716, 0.0139], ["C", 0.3342, 0.5012, 0.0138], ["C", 0.5016, 0.8366, 0.014], ["C", 0.5012, 0.3386, 0.0136], ["C", 0.6693, 0.6695, 0.0133], ["C", 0.8345, 0.0042, 0.0117], ["C", 0.6652, 0.1681, 0.014], ["C", 0.8349, 0.503, 0.0153], ["C", 0.9994, 0.8357, 0.0126], ["C", 0.0009, 0.3359, 0.013], ["Si", 0.1676, 0.6681, 0.0531], ["Si", 0.333, 0.0005, 0.0538], ["Si", 0.1663, 0.1675, 0.0536], ["Si", 0.3333, 0.4997, 0.0537], ["Si", 0.5003, 0.8338, 0.0538], ["Si", 0.4999, 0.3345, 0.0538], ["Si", 0.6674, 0.6671, 0.0536], ["Si", 0.8337, 0.0007, 0.0528], ["Si", 0.6664, 0.1665, 0.0539], ["Si", 0.8337, 0.5008, 0.0545], ["Si", 0.9999, 0.8339, 0.053], ["Si", 0.0002, 0.3333, 0.0534], ["C", 0.1667, 0.5, 0.0674], ["C", 0.3333, 0.8333, 0.0674], ["C", 0.1667, 1.0, 0.0674], ["C", 0.3333, 0.3333, 0.0674], ["C", 0.5, 0.6667, 0.0674], ["C", 0.5, 0.1667, 0.0674], ["C", 0.6667, 0.5, 0.0674], ["C", 0.8333, 0.8333, 0.0674], ["C", 0.6667, 1.0, 0.0674], ["C", 0.8333, 0.3333, 0.0674], ["C", 0.0, 0.6667, 0.0674], ["C", 0.0, 0.1667, 0.0674], ["Si", 0.1667, 0.5, 0.108], ["Si", 0.3333, 0.8333, 0.108], ["Si", 0.1667, 1.0, 0.108], ["Si", 0.3333, 0.3333, 0.108], ["Si", 0.5, 0.6667, 0.108], ["Si", 0.5, 0.1667, 0.108], ["Si", 0.6667, 0.5, 0.108], ["Si", 0.8333, 0.8333, 0.108], ["Si", 0.6667, 1.0, 0.108], ["Si", 0.8333, 0.3333, 0.108], ["Si", 0.0, 0.6667, 0.108], ["Si", 0.0, 0.1667, 0.108], ["C", 0.1667, 0.6667, 0.1215], ["C", 0.3333, 0.0, 0.1215], ["C", 0.1667, 0.1667, 0.1215], ["C", 0.3333, 0.5, 0.1215], ["C", 0.5, 0.8333, 0.1215], ["C", 0.5, 0.3333, 0.1215], ["C", 0.6667, 0.6667, 0.1215], ["C", 0.8333, 0.0, 0.1215], ["C", 0.6667, 0.1667, 0.1215], ["C", 0.8333, 0.5, 0.1215], ["C", 0.0, 0.8333, 0.1215], ["C", 0.0, 0.3333, 0.1215], ["Si", 0.1667, 0.6667, 0.162], ["Si", 0.3333, 0.0, 0.162], ["Si", 0.1667, 0.1667, 0.162], ["Si", 0.3333, 0.5, 0.162], ["Si", 0.5, 0.8333, 0.162], ["Si", 0.5, 0.3333, 0.162], ["Si", 0.6667, 0.6667, 0.162], ["Si", 0.8333, 0.0, 0.162], ["Si", 0.6667, 0.1667, 0.162], ["Si", 0.8333, 0.5, 0.162], ["Si", 0.0, 0.8333, 0.162], ["Si", 0.0, 0.3333, 0.162], ["C", 1.0, 0.5, 0.1753], ["C", 0.1667, 0.8333, 0.1753], ["C", 0.0, 0.0, 0.1753], ["C", 0.1667, 0.3333, 0.1753], ["C", 0.3333, 0.6667, 0.1753], ["C", 0.3333, 0.1667, 0.1753], ["C", 0.5, 0.5, 0.1753], ["C", 0.6667, 0.8333, 0.1753], ["C", 0.5, 1.0, 0.1753], ["C", 0.6667, 0.3333, 0.1753], ["C", 0.8333, 0.6667, 0.1753], ["C", 0.8333, 0.1667, 0.1753], ["Si", 1.0, 0.5, 0.216], ["Si", 0.1667, 0.8333, 0.216], ["Si", 0.0, 0.0, 0.216], ["Si", 0.1667, 0.3333, 0.216], ["Si", 0.3333, 0.6667, 0.216], ["Si", 0.3333, 0.1667, 0.216], ["Si", 0.5, 0.5, 0.216], ["Si", 0.6667, 0.8333, 0.216], ["Si", 0.5, 1.0, 0.216], ["Si", 0.6667, 0.3333, 0.216], ["Si", 0.8333, 0.6667, 0.216], ["Si", 0.8333, 0.1667, 0.216], ["C", 0.1667, 0.6667, 0.2295], ["C", 0.3333, 0.0, 0.2295], ["C", 0.1667, 0.1667, 0.2295], ["C", 0.3333, 0.5, 0.2295], ["C", 0.5, 0.8333, 0.2295], ["C", 0.5, 0.3333, 0.2295], ["C", 0.6667, 0.6667, 0.2295], ["C", 0.8333, 0.0, 0.2295], ["C", 0.6667, 0.1667, 0.2295], ["C", 0.8333, 0.5, 0.2295], ["C", 0.0, 0.8333, 0.2295], ["C", 0.0, 0.3333, 0.2295], ["H", 0.1667, 0.6667, 0.2524], ["H", 0.3333, 0.0, 0.2524], ["H", 0.1667, 0.1667, 0.2524], ["H", 0.3333, 0.5, 0.2524], ["H", 0.5, 0.8333, 0.2524], ["H", 0.5, 0.3333, 0.2524], ["H", 0.6667, 0.6667, 0.2524], ["H", 0.8333, 0.0, 0.2524], ["H", 0.6667, 0.1667, 0.2524], ["H", 0.8333, 0.5, 0.2524], ["H", 0.0, 0.8333, 0.2524], ["H", 0.0, 0.3333, 0.2524], ["Si", 0.8297, 0.4908, 0.9529], ["Sn", 0.5985, 0.0321, 0.6652], ["O", 0.648, 0.8138, 0.9648], ["Sn", 0.3004, 0.7923, 0.6493], ["O", 0.017, 0.3616, 0.6704], ["O", 0.9566, 0.7868, 0.8607], ["O", 0.3186, 0.4692, 0.674], ["O", 0.7867, 0.1914, 0.8795], ["O", 0.4839, 0.805, 0.672], ["O", 0.8195, 0.9026, 0.8887], ["O", 0.381, 0.9668, 0.6767], ["O", 0.7602, 0.0481, 0.8336], ["O", 0.6066, 0.4699, 0.7035], ["O", 0.6548, 0.3412, 0.6256], ["O", 0.8146, 0.8448, 0.8197], ["O", 0.3459, 0.7103, 0.7672], ["Si", 0.1557, 0.3369, 0.9293], ["O", 0.6978, 0.837, 0.6236], ["O", 0.1413, 0.6436, 0.6719], ["O", 0.074, 0.071, 0.8628], ["Si", 0.2177, 0.6638, 0.7423], ["O", 0.2732, 0.2841, 0.7168], ["O", 0.2286, 0.4739, 0.9066], ["O", 0.5115, 0.6792, 0.916], ["Sn", 0.1943, 0.0342, 0.9393], ["O", 0.0646, 0.5467, 0.7543], ["O", 0.4934, 0.0004, 0.9659], ["O", 0.8767, 0.4566, 0.8597], ["O", 0.9225, 0.7145, 0.724], ["O", 0.8629, 0.4993, 0.6716], ["Sn", 0.0202, 0.1039, 0.7541], ["O", 0.4767, 0.4538, 0.756], ["Sn", 0.3512, 0.6846, 0.8926], ["O", 0.3074, 0.1638, 0.6212], ["O", 0.4117, 0.1804, 0.7402], ["Si", 0.0787, 0.8497, 0.7319], ["O", 0.0603, 0.9167, 0.9091], ["O", 0.8542, 0.0413, 0.7802], ["O", 0.3345, 0.1866, 0.9665], ["O", 0.0745, 0.9431, 0.7582], ["O", 0.7554, 0.4436, 0.76], ["Si", 0.7794, 0.772, 0.6442], ["O", 0.6115, 0.204, 0.6868], ["O", 0.1759, 0.8636, 0.9641], ["O", 0.5981, 0.7026, 0.7273], ["O", 0.1735, 0.3547, 0.9638], ["Sn", 0.3863, 0.127, 0.6996], ["O", 0.3712, 0.3678, 0.8512], ["Si", 0.508, 0.6717, 0.9501], ["O", 0.0161, 0.2748, 0.7359], ["Sn", 0.5074, 0.6553, 0.7673], ["O", 0.8308, 0.6373, 0.9642], ["O", 0.8347, 0.6869, 0.6232], ["O", 0.143, 0.9651, 0.7018], ["O", 0.6232, 0.04, 0.9181], ["Sn", 0.1873, 0.2748, 0.8731], ["O", 0.5064, 0.528, 0.9644], ["O", 0.8167, 0.1831, 0.6204], ["Sn", 0.6545, 0.3982, 0.6673], ["Sn", 0.3283, 0.7093, 0.8132], ["Sn", 0.152, 0.3745, 0.7051], ["O", 0.9785, 0.5018, 0.9662], ["O", 0.0244, 0.0211, 0.9637], ["Sn", 0.9541, 0.1683, 0.646], ["O", 0.7084, 0.6743, 0.776], ["O", 0.1488, 0.3241, 0.6219], ["O", 0.3513, 0.8968, 0.8194], ["O", 0.378, 0.5455, 0.8035], ["O", 0.6112, 0.5763, 0.8291], ["O", 0.4959, 0.9835, 0.6253], ["O", 0.907, 0.8727, 0.6667], ["O", 0.2078, 0.8068, 0.7335], ["O", 0.2742, 0.5878, 0.7186], ["Sn", 0.0165, 0.6505, 0.8488], ["O", 0.7867, 0.0532, 0.6719], ["Si", 0.0033, 0.5039, 0.6586], ["O", 0.219, 0.2326, 0.7716], ["O", 0.0016, 0.4986, 0.6237], ["Si", 0.7564, 0.6794, 0.8101], ["Si", 0.9786, 0.9207, 0.8807], ["O", 0.3821, 0.0681, 0.9205], ["Sn", 0.7211, 0.5754, 0.7371], ["O", 0.992, 0.247, 0.9179], ["Si", 0.4409, 0.5205, 0.8349], ["Sn", 0.5011, 0.6406, 0.689], ["Sn", 0.921, 0.4933, 0.7846], ["Si", 0.0103, 0.994, 0.6895], ["O", 0.0921, 0.3531, 0.8497], ["O", 0.1049, 0.6024, 0.8139], ["O", 0.9874, 0.0281, 0.6213], ["Sn", 0.8041, 0.2348, 0.9237], ["O", 0.6536, 0.6455, 0.6637], ["O", 0.0991, 0.1574, 0.6731], ["O", 0.3637, 0.6644, 0.9655], ["O", 0.3271, 0.6619, 0.6224], ["O", 0.1745, 0.833, 0.6235], ["O", 0.6842, 0.354, 0.9673], ["Si", 0.3464, 0.2895, 0.7481], ["Sn", 0.6981, 0.9781, 0.876], ["O", 0.3511, 0.8122, 0.923], ["O", 0.2098, 0.7337, 0.8694], ["Sn", 0.8887, 0.2924, 0.843], ["O", 0.8223, 0.1815, 0.9643], ["O", 0.2239, 0.2393, 0.9154], ["Sn", 0.3147, 0.3255, 0.644], ["O", 0.4772, 0.484, 0.6221], ["O", 0.5829, 0.8298, 0.7968], ["O", 0.8209, 0.4302, 0.9209], ["O", 0.9268, 0.9984, 0.7171], ["O", 0.4304, 0.2764, 0.6695], ["Si", 0.7539, 0.9462, 0.8059], ["O", 0.8769, 0.6283, 0.8115], ["Sn", 0.3507, 0.9711, 0.8594], ["O", 0.8501, 0.3063, 0.8029], ["O", 0.3939, 0.6269, 0.852], ["O", 0.4909, 0.8806, 0.8707], ["Si", 0.4558, 0.9774, 0.9316]]}, "structure_after_r2scan": {"lattice_angstrom": [[9.228, 5.328, 0.0], [-9.228, 5.328, 0.0], [0.0, 0.0, 46.637]], "sites_fractional": [["Si", 0.0012, 0.4993, 0.589], ["Si", 0.1669, 0.8328, 0.589], ["Si", 0.9992, 0.0054, 0.5874], ["Si", 0.1631, 0.3302, 0.5864], ["Si", 0.3326, 0.6653, 0.588], ["Si", 0.3295, 0.1638, 0.5866], ["Si", 0.4974, 0.4974, 0.5869], ["Si", 0.6709, 0.832, 0.5887], ["Si", 0.5008, 0.9976, 0.5895], ["Si", 0.6635, 0.3346, 0.5904], ["Si", 0.8324, 0.6677, 0.5887], ["Si", 0.829, 0.1678, 0.5865], ["C", 0.1649, 0.6652, 0.5743], ["C", 0.3339, 0.9974, 0.5748], ["C", 0.1647, 0.1663, 0.5725], ["C", 0.3302, 0.498, 0.5739], ["C", 0.5021, 0.8321, 0.5752], ["C", 0.4986, 0.3312, 0.5739], ["C", 0.6652, 0.6645, 0.5742], ["C", 0.8298, 1.0, 0.5736], ["C", 0.6615, 0.1668, 0.575], ["C", 0.8328, 0.4998, 0.5761], ["C", 0.9994, 0.8346, 0.5754], ["C", 0.998, 0.3329, 0.5739], ["Si", 0.1663, 0.6666, 0.5341], ["Si", 0.3341, 0.9996, 0.5342], ["Si", 0.1665, 0.1668, 0.5331], ["Si", 0.3329, 0.4999, 0.5337], ["Si", 0.5012, 0.8337, 0.5344], ["Si", 0.5006, 0.3332, 0.5339], ["Si", 0.6667, 0.6667, 0.5339], ["Si", 0.8327, 1.0, 0.5337], ["Si", 0.6652, 0.1669, 0.5343], ["Si", 0.8334, 0.5002, 0.5347], ["Si", 0.0004, 0.8338, 0.5344], ["Si", 0.0003, 0.3338, 0.5337], ["C", 0.1667, 0.5, 0.5202], ["C", 0.3333, 0.8333, 0.5202], ["C", 0.1667, 1.0, 0.5202], ["C", 0.3333, 0.3333, 0.5202], ["C", 0.5, 0.6667, 0.5202], ["C", 0.5, 0.1667, 0.5202], ["C", 0.6667, 0.5, 0.5202], ["C", 0.8333, 0.8333, 0.5202], ["C", 0.6667, 1.0, 0.5202], ["C", 0.8333, 0.3333, 0.5202], ["C", 0.0, 0.6667, 0.5202], ["C", 0.0, 0.1667, 0.5202], ["Si", 0.1667, 0.5, 0.4796], ["Si", 0.3333, 0.8333, 0.4796], ["Si", 0.1667, 1.0, 0.4796], ["Si", 0.3333, 0.3333, 0.4796], ["Si", 0.5, 0.6667, 0.4796], ["Si", 0.5, 0.1667, 0.4796], ["Si", 0.6667, 0.5, 0.4796], ["Si", 0.8333, 0.8333, 0.4796], ["Si", 0.6667, 1.0, 0.4796], ["Si", 0.8333, 0.3333, 0.4796], ["Si", 0.0, 0.6667, 0.4796], ["Si", 0.0, 0.1667, 0.4796], ["C", 0.1667, 0.6667, 0.4661], ["C", 0.3333, 0.0, 0.4661], ["C", 0.1667, 0.1667, 0.4661], ["C", 0.3333, 0.5, 0.4661], ["C", 0.5, 0.8333, 0.4661], ["C", 0.5, 0.3333, 0.4661], ["C", 0.6667, 0.6667, 0.4661], ["C", 0.8333, 0.0, 0.4661], ["C", 0.6667, 0.1667, 0.4661], ["C", 0.8333, 0.5, 0.4661], ["C", 0.0, 0.8333, 0.4661], ["C", 0.0, 0.3333, 0.4661], ["Si", 0.1667, 0.6667, 0.4256], ["Si", 0.3333, 0.0, 0.4256], ["Si", 0.1667, 0.1667, 0.4256], ["Si", 0.3333, 0.5, 0.4256], ["Si", 0.5, 0.8333, 0.4256], ["Si", 0.5, 0.3333, 0.4256], ["Si", 0.6667, 0.6667, 0.4256], ["Si", 0.8333, 0.0, 0.4256], ["Si", 0.6667, 0.1667, 0.4256], ["Si", 0.8333, 0.5, 0.4256], ["Si", 0.0, 0.8333, 0.4256], ["Si", 0.0, 0.3333, 0.4256], ["C", 1.0, 0.5, 0.4123], ["C", 0.1667, 0.8333, 0.4123], ["C", 0.0, 0.0, 0.4123], ["C", 0.1667, 0.3333, 0.4123], ["C", 0.3333, 0.6667, 0.4123], ["C", 0.3333, 0.1667, 0.4123], ["C", 0.5, 0.5, 0.4123], ["C", 0.6667, 0.8333, 0.4123], ["C", 0.5, 1.0, 0.4123], ["C", 0.6667, 0.3333, 0.4123], ["C", 0.8333, 0.6667, 0.4123], ["C", 0.8333, 0.1667, 0.4123], ["Si", 1.0, 0.5, 0.3717], ["Si", 0.1667, 0.8333, 0.3717], ["Si", 0.0, 0.0, 0.3717], ["Si", 0.1667, 0.3333, 0.3717], ["Si", 0.3333, 0.6667, 0.3717], ["Si", 0.3333, 0.1667, 0.3717], ["Si", 0.5, 0.5, 0.3717], ["Si", 0.6667, 0.8333, 0.3717], ["Si", 0.5, 1.0, 0.3717], ["Si", 0.6667, 0.3333, 0.3717], ["Si", 0.8333, 0.6667, 0.3717], ["Si", 0.8333, 0.1667, 0.3717], ["C", 0.1667, 0.6667, 0.3581], ["C", 0.3333, 0.0, 0.3581], ["C", 0.1667, 0.1667, 0.3581], ["C", 0.3333, 0.5, 0.3581], ["C", 0.5, 0.8333, 0.3581], ["C", 0.5, 0.3333, 0.3581], ["C", 0.6667, 0.6667, 0.3581], ["C", 0.8333, 0.0, 0.3581], ["C", 0.6667, 0.1667, 0.3581], ["C", 0.8333, 0.5, 0.3581], ["C", 0.0, 0.8333, 0.3581], ["C", 0.0, 0.3333, 0.3581], ["H", 0.1667, 0.6667, 0.3352], ["H", 0.3333, 0.0, 0.3352], ["H", 0.1667, 0.1667, 0.3352], ["H", 0.3333, 0.5, 0.3352], ["H", 0.5, 0.8333, 0.3352], ["H", 0.5, 0.3333, 0.3352], ["H", 0.6667, 0.6667, 0.3352], ["H", 0.8333, 0.0, 0.3352], ["H", 0.6667, 0.1667, 0.3352], ["H", 0.8333, 0.5, 0.3352], ["H", 0.0, 0.8333, 0.3352], ["H", 0.0, 0.3333, 0.3352], ["Si", 0.0011, 0.5008, 0.0004], ["Si", 0.1705, 0.8384, 0.9982], ["Si", 0.0061, 0.0035, 0.9973], ["Si", 0.1694, 0.3345, 0.9983], ["Si", 0.3402, 0.6672, 0.9993], ["Si", 0.3354, 0.1696, 0.0], ["Si", 0.503, 0.5023, 0.9993], ["Si", 0.6691, 0.8337, 0.9995], ["Si", 0.4986, 0.9991, 0.9999], ["Si", 0.6678, 0.3337, 0.0016], ["Si", 0.8352, 0.6633, 0.9989], ["Si", 0.832, 0.1692, 0.9979], ["C", 0.1705, 0.668, 0.0118], ["C", 0.3336, 0.001, 0.014], ["C", 0.1664, 0.1683, 0.0135], ["C", 0.3337, 0.4979, 0.0134], ["C", 0.502, 0.8341, 0.0138], ["C", 0.5011, 0.3355, 0.0134], ["C", 0.67, 0.6668, 0.0133], ["C", 0.8352, 0.0014, 0.0116], ["C", 0.6648, 0.1648, 0.0136], ["C", 0.8349, 0.4998, 0.015], ["C", 0.999, 0.832, 0.0124], ["C", 0.0011, 0.3327, 0.0125], ["Si", 0.1681, 0.6677, 0.0531], ["Si", 0.3337, 0.0005, 0.0538], ["Si", 0.1669, 0.1674, 0.0535], ["Si", 0.3335, 0.4996, 0.0536], ["Si", 0.5007, 0.8338, 0.0538], ["Si", 0.5003, 0.3343, 0.0538], ["Si", 0.668, 0.667, 0.0536], ["Si", 0.8344, 0.0007, 0.0528], ["Si", 0.6667, 0.1664, 0.0538], ["Si", 0.834, 0.5008, 0.0544], ["Si", 1.0, 0.8335, 0.0531], ["Si", 0.0006, 0.3332, 0.0532], ["C", 0.1667, 0.5, 0.0674], ["C", 0.3333, 0.8333, 0.0674], ["C", 0.1667, 1.0, 0.0674], ["C", 0.3333, 0.3333, 0.0674], ["C", 0.5, 0.6667, 0.0674], ["C", 0.5, 0.1667, 0.0674], ["C", 0.6667, 0.5, 0.0674], ["C", 0.8333, 0.8333, 0.0674], ["C", 0.6667, 1.0, 0.0674], ["C", 0.8333, 0.3333, 0.0674], ["C", 0.0, 0.6667, 0.0674], ["C", 0.0, 0.1667, 0.0674], ["Si", 0.1667, 0.5, 0.108], ["Si", 0.3333, 0.8333, 0.108], ["Si", 0.1667, 1.0, 0.108], ["Si", 0.3333, 0.3333, 0.108], ["Si", 0.5, 0.6667, 0.108], ["Si", 0.5, 0.1667, 0.108], ["Si", 0.6667, 0.5, 0.108], ["Si", 0.8333, 0.8333, 0.108], ["Si", 0.6667, 1.0, 0.108], ["Si", 0.8333, 0.3333, 0.108], ["Si", 0.0, 0.6667, 0.108], ["Si", 0.0, 0.1667, 0.108], ["C", 0.1667, 0.6667, 0.1215], ["C", 0.3333, 0.0, 0.1215], ["C", 0.1667, 0.1667, 0.1215], ["C", 0.3333, 0.5, 0.1215], ["C", 0.5, 0.8333, 0.1215], ["C", 0.5, 0.3333, 0.1215], ["C", 0.6667, 0.6667, 0.1215], ["C", 0.8333, 0.0, 0.1215], ["C", 0.6667, 0.1667, 0.1215], ["C", 0.8333, 0.5, 0.1215], ["C", 0.0, 0.8333, 0.1215], ["C", 0.0, 0.3333, 0.1215], ["Si", 0.1667, 0.6667, 0.162], ["Si", 0.3333, 0.0, 0.162], ["Si", 0.1667, 0.1667, 0.162], ["Si", 0.3333, 0.5, 0.162], ["Si", 0.5, 0.8333, 0.162], ["Si", 0.5, 0.3333, 0.162], ["Si", 0.6667, 0.6667, 0.162], ["Si", 0.8333, 0.0, 0.162], ["Si", 0.6667, 0.1667, 0.162], ["Si", 0.8333, 0.5, 0.162], ["Si", 0.0, 0.8333, 0.162], ["Si", 0.0, 0.3333, 0.162], ["C", 1.0, 0.5, 0.1753], ["C", 0.1667, 0.8333, 0.1753], ["C", 0.0, 0.0, 0.1753], ["C", 0.1667, 0.3333, 0.1753], ["C", 0.3333, 0.6667, 0.1753], ["C", 0.3333, 0.1667, 0.1753], ["C", 0.5, 0.5, 0.1753], ["C", 0.6667, 0.8333, 0.1753], ["C", 0.5, 1.0, 0.1753], ["C", 0.6667, 0.3333, 0.1753], ["C", 0.8333, 0.6667, 0.1753], ["C", 0.8333, 0.1667, 0.1753], ["Si", 1.0, 0.5, 0.216], ["Si", 0.1667, 0.8333, 0.216], ["Si", 0.0, 0.0, 0.216], ["Si", 0.1667, 0.3333, 0.216], ["Si", 0.3333, 0.6667, 0.216], ["Si", 0.3333, 0.1667, 0.216], ["Si", 0.5, 0.5, 0.216], ["Si", 0.6667, 0.8333, 0.216], ["Si", 0.5, 1.0, 0.216], ["Si", 0.6667, 0.3333, 0.216], ["Si", 0.8333, 0.6667, 0.216], ["Si", 0.8333, 0.1667, 0.216], ["C", 0.1667, 0.6667, 0.2295], ["C", 0.3333, 0.0, 0.2295], ["C", 0.1667, 0.1667, 0.2295], ["C", 0.3333, 0.5, 0.2295], ["C", 0.5, 0.8333, 0.2295], ["C", 0.5, 0.3333, 0.2295], ["C", 0.6667, 0.6667, 0.2295], ["C", 0.8333, 0.0, 0.2295], ["C", 0.6667, 0.1667, 0.2295], ["C", 0.8333, 0.5, 0.2295], ["C", 0.0, 0.8333, 0.2295], ["C", 0.0, 0.3333, 0.2295], ["H", 0.1667, 0.6667, 0.2524], ["H", 0.3333, 0.0, 0.2524], ["H", 0.1667, 0.1667, 0.2524], ["H", 0.3333, 0.5, 0.2524], ["H", 0.5, 0.8333, 0.2524], ["H", 0.5, 0.3333, 0.2524], ["H", 0.6667, 0.6667, 0.2524], ["H", 0.8333, 0.0, 0.2524], ["H", 0.6667, 0.1667, 0.2524], ["H", 0.8333, 0.5, 0.2524], ["H", 0.0, 0.8333, 0.2524], ["H", 0.0, 0.3333, 0.2524], ["Si", 0.8289, 0.4833, 0.9523], ["Sn", 0.5992, 0.0204, 0.6647], ["O", 0.6524, 0.8117, 0.9647], ["Sn", 0.2977, 0.7893, 0.649], ["O", 0.0233, 0.3484, 0.6708], ["O", 0.9508, 0.7418, 0.8636], ["O", 0.3231, 0.4509, 0.6745], ["O", 0.7872, 0.1649, 0.8794], ["O", 0.4799, 0.7984, 0.6726], ["O", 0.8306, 0.8822, 0.8881], ["O", 0.3797, 0.9624, 0.6761], ["O", 0.7693, 0.016, 0.8351], ["O", 0.6201, 0.445, 0.7043], ["O", 0.6564, 0.3338, 0.6252], ["O", 0.8248, 0.8132, 0.8202], ["O", 0.354, 0.6836, 0.7675], ["Si", 0.156, 0.3253, 0.9285], ["O", 0.6955, 0.8297, 0.6239], ["O", 0.1498, 0.6318, 0.6719], ["O", 0.0911, 0.0272, 0.8613], ["Si", 0.2281, 0.641, 0.7425], ["O", 0.2868, 0.2564, 0.7169], ["O", 0.2355, 0.4671, 0.9083], ["O", 0.5236, 0.6789, 0.9161], ["Sn", 0.1942, 0.0208, 0.9397], ["O", 0.0742, 0.5198, 0.7536], ["O", 0.4896, 0.9901, 0.9656], ["O", 0.8936, 0.4235, 0.8599], ["O", 0.9307, 0.6878, 0.7243], ["O", 0.871, 0.486, 0.6715], ["Sn", 0.0272, 0.074, 0.7551], ["O", 0.4855, 0.4266, 0.7568], ["Sn", 0.3563, 0.6669, 0.8928], ["O", 0.3112, 0.1591, 0.6208], ["O", 0.4216, 0.1546, 0.7407], ["Si", 0.0872, 0.8251, 0.7311], ["O", 0.064, 0.8913, 0.9103], ["O", 0.8655, 0.0135, 0.7819], ["O", 0.3342, 0.1777, 0.966], ["O", 0.0853, 0.9172, 0.758], ["O", 0.7681, 0.4149, 0.7607], ["Si", 0.7688, 0.7588, 0.6454], ["O", 0.6172, 0.1908, 0.6866], ["O", 0.1757, 0.853, 0.9642], ["O", 0.596, 0.6806, 0.7282], ["O", 0.1738, 0.3434, 0.9631], ["Sn", 0.3906, 0.1237, 0.6993], ["O", 0.3803, 0.3375, 0.851], ["Si", 0.5136, 0.6686, 0.9503], ["O", 0.0312, 0.2492, 0.7365], ["Sn", 0.5165, 0.6277, 0.7682], ["O", 0.8307, 0.6309, 0.9637], ["O", 0.8228, 0.6739, 0.6237], ["O", 0.1404, 0.9414, 0.7017], ["O", 0.6228, 0.0263, 0.9182], ["Sn", 0.1954, 0.2306, 0.8717], ["O", 0.5094, 0.5241, 0.9644], ["O", 0.8213, 0.1772, 0.6211], ["Sn", 0.6637, 0.3827, 0.6673], ["Sn", 0.3387, 0.6826, 0.814], ["Sn", 0.1579, 0.3428, 0.7045], ["O", 0.9778, 0.496, 0.9658], ["O", 0.0242, 0.0122, 0.9632], ["Sn", 0.9565, 0.1557, 0.6465], ["O", 0.718, 0.6454, 0.7761], ["O", 0.1546, 0.3176, 0.6224], ["O", 0.3636, 0.8725, 0.818], ["O", 0.3857, 0.5169, 0.8039], ["O", 0.6177, 0.5458, 0.8289], ["O", 0.4974, 0.9797, 0.6251], ["O", 0.9061, 0.8598, 0.6662], ["O", 0.2161, 0.7816, 0.7327], ["O", 0.2839, 0.5644, 0.7182], ["Sn", 0.0215, 0.6189, 0.8487], ["O", 0.7856, 0.0378, 0.6715], ["Si", 0.0122, 0.4917, 0.6587], ["O", 0.2263, 0.2057, 0.7721], ["O", 0.0081, 0.4914, 0.6238], ["Si", 0.7642, 0.6479, 0.8103], ["Si", 0.9837, 0.8859, 0.8811], ["O", 0.3824, 0.0579, 0.92], ["Sn", 0.7323, 0.5454, 0.7378], ["O", 0.9918, 0.2373, 0.9175], ["Si", 0.4482, 0.4922, 0.8353], ["Sn", 0.4898, 0.6355, 0.6912], ["Sn", 0.9346, 0.4628, 0.7848], ["Si", 0.0068, 0.9717, 0.6905], ["O", 0.0978, 0.3078, 0.8494], ["O", 0.116, 0.5758, 0.8138], ["O", 0.9916, 0.0224, 0.6215], ["Sn", 0.8046, 0.2242, 0.9231], ["O", 0.6451, 0.642, 0.6664], ["O", 0.0939, 0.1402, 0.6756], ["O", 0.3687, 0.6623, 0.9651], ["O", 0.3301, 0.6617, 0.6224], ["O", 0.1713, 0.8283, 0.6235], ["O", 0.6831, 0.3488, 0.967], ["Si", 0.3562, 0.2621, 0.7493], ["Sn", 0.702, 0.9525, 0.8784], ["O", 0.3517, 0.8028, 0.921], ["O", 0.219, 0.7096, 0.8674], ["Sn", 0.8968, 0.2554, 0.843], ["O", 0.8192, 0.1732, 0.9639], ["O", 0.2192, 0.2205, 0.9149], ["Sn", 0.3297, 0.3262, 0.6426], ["O", 0.4873, 0.4877, 0.6215], ["O", 0.5934, 0.8005, 0.7976], ["O", 0.8197, 0.4187, 0.9205], ["O", 0.9234, 0.9688, 0.7188], ["O", 0.4398, 0.269, 0.6681], ["Si", 0.7638, 0.9157, 0.8073], ["O", 0.8845, 0.5965, 0.8118], ["Sn", 0.3588, 0.9446, 0.8578], ["O", 0.8658, 0.276, 0.8028], ["O", 0.4012, 0.5986, 0.8525], ["O", 0.4987, 0.8567, 0.8695], ["Si", 0.4551, 0.9658, 0.9313]]}, "definitions": "The barrier for holes is the channel's valence edge less the insulator's, and that for electrons is the insulator's conduction edge less the channel's. By our own rule, the glass's valence edge passes over one filled level for every 20 anions, which in oxides usually puts it 0.2 to 0.7 eV under the highest, and with nitrogen can put it further. Its conduction edge passes over up to as many empty levels that are spread over fewer than ten atoms.", "notes_on_the_results": {"why_null": "Most of this design's stacks have no gap, so charge can cross their interfaces and pin the line-up. The mean barriers are left null, as are those of each stack with no gap."}, "run_times": ["r²SCAN and HSE06 on the channel's crystal (8 atoms): 8 s on 16 vCPUs (Intel Xeon).", "melt, quench and vibrations of the glass with PET-MAD, 6 runs (111 atoms): 2,092 to 2,720 s each on 4 vCPUs (AMD EPYC).", "r²SCAN relaxation of the glass in the DFT code, 6 runs (111 atoms): 182 to 500 s each on 16 vCPUs (AMD EPYC, Intel Xeon).", "levels of the glass in the DFT code, once with HSE06 and twice with dielectric-dependent PBE0, 6 runs (111 atoms): 338 to 710 s each on 16 vCPUs (AMD EPYC, Intel Xeon).", "melt and quench of the insulator on the channel with PET-MAD, 10 runs (285 atoms): 977 to 1,738 s each on 16 vCPUs (AMD EPYC, Intel Xeon).", "r²SCAN relaxation of the stack in the DFT code, 10 runs (381 atoms): 234 to 699 s each on 16 vCPUs (Intel Xeon)."]}